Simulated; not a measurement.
{"formula": "BaSr2ZnO4", "space_group": "Cmcm", "property": "electronic permittivity and Born charges", "method": {"name": "HSE06 perturbation theory, with the ions held, on the structure from r²SCAN", "program": "dft", "known_error": "In our tests of HSE06 on 19 crystals without moments, the electronic permittivity was typically 2% from the measured one, and at worst 35% too low."}, "notes": ["The indices and the reflectance, at normal incidence, hold well below the gap and above the vibrations, and the polarisability is by Clausius and Mossotti's relation. A single permittivity is a mean over directions, and the single index and the reflectance follow from the mean electronic permittivity. The principal indices are listed lowest first, and the birefringence is their spread.", "Tensors have x along a and y in the plane of a and b, and a Born tensor is that of the atom at its site's listed position, with a row for each direction of the field. An element's sites are numbered in the structure's order.", "The remaining notes are on the crystal's structure and ground state.", "The gap in r²SCAN is typically 20 to 30% too narrow, by our tests."], "caution": "Some of these results are doubtful; see the notes after them.", "values": {"electronic_permittivity": 3.57, "refractive_index": 1.89, "principal_refractive_indices": [1.864, 1.893, 1.911], "birefringence": 0.047, "reflectance_below_the_gap": 0.095, "electronic_polarisability_Å3_per_formula_unit": 14.7, "electronic_permittivity_tensor": [[3.65, 0, 0], [0, 3.58, 0], [0, 0, 3.48]], "born_charges_e": [{"site": "Ba", "mean": 2.65, "tensor": [[2.67, 0, 0], [0, 2.93, 0], [0, 0, 2.34]]}, {"site": "Sr", "mean": 2.4, "tensor": [[2.42, 0, 0], [0, 2.33, -0.06], [0, -0.09, 2.44]]}, {"site": "Zn", "mean": 1.89, "tensor": [[2.18, 0, 0], [0, 1.76, 0], [0, 0, 1.72]]}, {"site": "O1", "mean": -2.39, "tensor": [[-2.62, 0, 0], [0, -2.51, 0.24], [0, 0.26, -2.05]]}, {"site": "O2", "mean": -2.35, "tensor": [[-2.82, 0, 0], [0, -2.27, 0], [0, 0, -1.97]]}, {"site": "O3", "mean": -2.29, "tensor": [[-2.13, 0, 0], [0, -2.28, 0.06], [0, 0.08, -2.46]]}]}, "structure": {"cell": {"a": 3.58, "b": 12.109, "c": 12.345}, "sites": [["Ba", "4c", 0, 0.1059, 0.25], ["Sr", "8f", 0, 0.369, 0.0459], ["Zn", "4c", 0, 0.8335, 0.25], ["O", "4a", 0, 0, 0], ["O", "4c", 0, 0.4218, 0.25], ["O", "8f", 0, 0.2658, 0.6264]], "relaxed_in": "r²SCAN", "starting_structure": "a calculated one from the Alexandria database"}, "ground_state": {"method": "r²SCAN", "program": "dft", "energy_above_hull_meV_per_atom": 23, "magnetic_order": "none"}, "notes_on_the_results": {"notes": ["The structure's stability wasn't tested in HSE06. In r²SCAN a vibration at Γ is imaginary, at 69i cm⁻¹."]}, "run_times": {"this_property": ["HSE06 single point (16 atoms, 12 k-points): 12 s on 16 vCPUs (AMD EPYC).", "HSE06 DFPT permittivity and Born charges with their ground state (16 atoms, 12 k-points, further k-points of its own for the field's response): 45 s on 16 vCPUs (AMD EPYC).", "Together these used 15 vCPU-minutes."]}}